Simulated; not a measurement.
{"formula": "TaSeS", "space_group": "R3m", "property": "magnetic moments under pressure", "method": {"name": "r²SCAN+rVV10, from cells of slightly less and more volume with the shape and atoms relaxed, at 0 K", "program": "dft", "known_error": "In our tests of r²SCAN on three strongly magnetic metals, the net moment's fall with pressure was within 12% of the measured one in two of them, but three times too small in YFe₂, and in 29 crystals whose d ln m/d ln V was 1 or more, another meta-GGA found no magnetic order in half, and typically differed by a factor of two in the rest."}, "notes": ["Its molecules, chains or layers are only weakly bound to one another, so the modulus, and any slope per GPa, is rough.", "The values leave out spin–orbit coupling.", "The remaining notes are on the crystal's structure and ground state.", "The magnetic orders were compared without spin–orbit coupling, which is strong on Ta, and can change which is lowest."], "caution": "The crystal's structure or ground state is in some doubt; see the notes after the results.", "values": {"log_moment_slope_with_log_volume": 0.83, "hydrostatic_bulk_modulus_GPa": 37.9}, "structure": {"cell": {"a": 3.39, "c": 18.886}, "sites": [["Ta", "3a", 0, 0, 0], ["Se", "3a", 0, 0, 0.424], ["S", "3a", 0, 0, 0.2538]], "relaxed_in": "r²SCAN+rVV10", "starting_structure": "a calculated one from the Alexandria database"}, "ground_state": {"method": "r²SCAN+rVV10", "program": "dft", "energy_above_hull_meV_per_atom": 4, "magnetic_order": "ferromagnetic", "kind_of_order_is_decided_in_this_method": false}, "notes_on_the_results": {"notes": ["With 2% less and more volume (steps of 0.02 in ln V), and the shape and atoms relaxed, in the same magnetic order, the pressure changes by +0.85 and −0.67 GPa, which is a bulk modulus of 37.9 GPa. Each 1% of volume changes a by 0.12% and c by 0.75%.", "The integral of the spin density's size, which is 0.25 μB per atom, changes by −1.91% when squeezed and by +1.40% when stretched, so d ln m/d ln V is 0.83. The net moment changes by −0.013 and +0.009 μB per formula unit.", "The remaining notes are on the crystal's structure and ground state.", "The magnetic order is undecided, since the lowest states are too close to rank with confidence. DFT often gives a metal weak moments that the real one lacks, so this one's may not be real."]}, "run_times": {"this_property": ["r²SCAN+rVV10 relaxation in a fixed cell, 5 runs (3 atoms, 4,000 k-points, spin-polarised): from 16 s (1 step) to 52 s (4 steps) on 16 vCPUs (AMD EPYC), summing to 2.5 min."]}}